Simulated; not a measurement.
{"formula": "Zn4Te3Se", "space_group": "P-43m", "property": "point defect", "of": {"defect": "Li on Zn's site"}, "method": {"name": "HSE06 supercell at one k-point, with the atoms held where r²SCAN+rVV10 left them after a search in PBEsol, and corrected for its size", "program": "VASP 6.6.1, with our DFT code for the band gap and the permittivities, and pydefect 0.10.1 for the correction", "known_error": "Only two deep acceptors' levels were checked, which were 0.06 and 0.13 eV deeper than measured."}, "notes": ["Charges from +1 to −1 were calculated, in a supercell of 48 atoms whose images lie 10.3 Å apart. There, at one mean-value k-point, away from Γ, VASP relaxed six defect structures with PBEsol, and then, with r²SCAN+rVV10, the best at each charge that the defect held. A relaxation stops, often at its first step in the second functional, once it is predicted to gain under 4 meV more in the first or 8 meV in the second, and that gain is counted. One that runs out of steps may have up to 50 meV left. The size correction (after Kumagai and Oba) uses a static permittivity of 10.2.", "Only the nearest neighbours are listed, so longer bonds may be left out.", "A shallow level's depth isn't the hybrid's own, since the model takes its mass and permittivity from the study in r²SCAN.", "The remaining notes are on the crystal's structure and ground state.", "The gap in r²SCAN+rVV10 is typically 20 to 30% too narrow, by our tests.", "With spin–orbit coupling a gap in r²SCAN+rVV10 is usually too narrow, so it needn't be nearer the real one than the gap without."], "structure": {"cell": {"a": 5.974}, "sites": [["Zn", "4e", 0.2406, 0.2406, 0.2406], ["Te", "3c", 0, 0.5, 0.5], ["Se", "1a", 0, 0, 0]], "relaxed_in": "r²SCAN+rVV10", "starting_structure": "an ordered model of a disordered alloy, made by putting other elements into a structure from the Materials Project or the Crystallography Open Database and relaxing it with the learned potential PET-OMat"}, "values": {"host_band_gap_eV": 2.08, "stable_charges": [0, -1], "transition_levels": [{"charges": "0/-1", "above_valence_band_eV": 0.08, "below_conduction_band_eV": 2.0, "kind": "shallow acceptor"}]}, "ground_state": {"method": "r²SCAN+rVV10", "program": "our DFT code", "energy_above_hull_meV_per_atom": 18, "magnetic_order": "none"}, "notes_on_the_results": {"notes": ["VASP then ran HSE06 on three of the defect's structures and on the perfect cell, with the atoms held. Those are the states that were stable in r²SCAN or might become so, and the hybrid hasn't tested any other charge. The valence-band top is the perfect cell's highest level, moved by r²SCAN's step from its k-point to the true top, and the gap of 2.1 eV is HSE06's by our DFT code. These values leave out spin–orbit coupling, which narrows the ground state's gap by 0.24 eV.", "As the Fermi level rises through the gap, the defect's charge goes from 0 to −1. (0/−1) is shallow: no deeper state of its hole was found, and a hydrogen-like model with a calculated band mass of 0.61 free-electron masses binds it by roughly 0.08 eV. No positive state was found to be stable in the gap.", "Counting from the valence-band top, the study from r²SCAN+rVV10's energies, in the same gap, has (0/−1) shallow, about 0.08 eV from the valence-band top by a hydrogen-like model.", "At a charge of −1, it has 1 Se at 2.49 Å and 3 Te at 2.66 Å, where Zn had 1 Se at 2.49 Å and 3 Te at 2.62 Å."]}, "run_times": {"this_property": ["Our DFT code, r²SCAN single point, 2 runs (8 atoms): 5 s (54 k-points) and 8 s (256 k-points) on 4 vCPUs (AMD EPYC 9R45).", "Our DFT code, r²SCAN single point with band energies, 3 runs (8 atoms): from 6 s (5×5×5 k-mesh, bands at 4 k-points) to 14 s (54 k-points, bands at 19 k-points) on 4 vCPUs, summing to 33 s.", "Our DFT code, HSE06 single point with band energies (8 atoms, 54 k-points, bands at 1 k-point): 15 s on 16 vCPUs (AMD EPYC).", "Our DFT code, r²SCAN DFPT Γ-point phonons, permittivity and Born charges with their ground state (8 atoms, 5×5×5 k-mesh, 5×5×5 k-mesh for the density and further k-points of its own for the field's response): 30 s on 16 vCPUs (AMD EPYC).", "pydefect, finite-size charge corrections, 10 runs: 2 s each on 4 vCPUs (Intel Xeon), summing to 20 s.", "Its runs, timed or not, include those on the perfect crystal, and the semilocal search for the defect's structures."]}}